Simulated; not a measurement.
{"formula": "Mg3Pd7Si4", "space_group": "C2/m", "property": "Bader charges", "method": {"name": "r²SCAN, with Bader's analysis of the density", "program": "our DFT code", "known_error": "In our tests on over 100 crystals, our DFT code's and VASP's mean charges of an element differed by 0.01 e in the median, and by about 0.3 e at most, in perchlorates, where our DFT code's match a calculation with all the electrons."}, "notes": ["Sites are numbered by element in the order of the structure's list, and are given only where an element's atoms differ by 0.05 e or more.", "A Bader charge is not an oxidation state: in a salt it's usually smaller, and in an alloy it also counts how the atoms share the space.", "Our own script averages the atoms' charges, and gives any maximum of the density on a bond between two like atoms of a non-metal or metalloid to those atoms.", "Electrons between the atoms, as in an electride, count as an atom's unless the density has a maximum there."], "values": {"mean_charges_e": {"Mg": 1.64, "Pd": -0.92, "Si": 0.39}, "charges_of_unlike_sites_e": {"Pd1": -0.95, "Pd2": -0.89, "Pd3": -1.01, "Pd4": -0.86, "Si1": 0.29, "Si2": 0.48}, "mean_basin_volumes_Å3": {"Mg": 6.0, "Pd": 20.3, "Si": 14.7}}, "structure": {"cell": {"a": 15.334, "b": 3.908, "c": 8.975, "beta": 125.35}, "sites": [["Mg", "2a", 0, 0, 0], ["Mg", "4i", 0.338, 0, 0.3332], ["Pd", "2c", 0, 0, 0.5], ["Pd", "4i", 0.1703, 0, 0.9183], ["Pd", "4i", 0.2972, 0, 0.643], ["Pd", "4i", 0.4911, 0, 0.2446], ["Si", "4i", 0.1097, 0, 0.386], ["Si", "4i", 0.3337, 0, 0.9334]], "relaxed_in": "r²SCAN", "starting_structure": "a calculated one from the Alexandria database"}, "ground_state": {"method": "r²SCAN", "program": "our DFT code", "energy_above_hull_meV_per_atom": 49, "magnetic_order": "none"}, "run_times": {"this_property": ["Our DFT code, r²SCAN single point with Bader charges (14 atoms, 432 k-points): 23 s on 16 vCPUs (AMD EPYC)."]}}